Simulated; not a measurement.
{"formula": "BaCaInN", "space_group": "Cmcm", "property": "relaxed structure and formation energy", "method": {"name": "r²SCAN+rVV10", "program": "our DFT code"}, "notes": ["A learned potential took the relaxation's first steps, and DFT finished it. No distortion of lower symmetry was looked for, except any that an order of spins or orbitals brings, so the crystal may be unstable against one.", "The hull is built from a list of measured and predicted phases of these elements, in the same method. Most of those were relaxed by a learned potential and then loosely by DFT, which in a few left the potential's cell as it was.", "The states at the Fermi level are averaged over about 0.1 eV.", "The formation energy is relative to bcc Ba, fcc Ca, fcc In and N₂ molecules.", "Our list of phases has no other structure of this formula, so none was compared."], "values": {"formation_energy_eV_per_atom": -0.757, "energy_above_hull_meV_per_atom": 50, "cohesive_energy_eV_per_atom": 3.73, "band_gap_eV": 0.0, "states_at_fermi_level_per_eV_per_atom": 0.33, "unenhanced_sommerfeld_coefficient_mJ_per_K2_per_mol_of_atoms": 0.79, "density_g_per_cm3": 4.81, "volume_Å3_per_atom": 26.46, "magnetic_order": "none", "dimensions_of_bonding": 3, "is_polar": false, "nearest_neighbours_Å": {"Ca–N": 2.41, "Ba–N": 2.68, "In–In": 2.9}, "neighbours": {"Ba": "2 N at 2.68 Å (88° apart), 1 Ca at 3.46 Å, 2 Ba at 3.72 Å and 4 In at 3.73 Å", "Ca": "4 N (2 at 2.41 and 2 at 2.52 Å) [CaN₄, with angles of 97, 101 and 159°]", "In": "4 In (2 at 2.90 and 2 at 3.72 Å, the nearest two 117° apart) and 4 Ba at 3.73 Å", "N": "4 Ca (2 at 2.41 and 2 at 2.52 Å) and 2 Ba at 2.68 Å [NCa₄Ba₂ octahedron, angles 83 to 101°]"}, "shortest_distances_of_other_pairs_Å": {"Ca–Ca": 3.28}, "lowest_mixture_of_other_formulas": [{"formula": "Ca3N2", "space_group": "Ia-3", "share_of_atoms": 0.417, "formation_energy_eV_per_atom": -0.999, "structure_is_from": "the Materials Project"}, {"formula": "BaIn2", "space_group": "Imma", "share_of_atoms": 0.375, "formation_energy_eV_per_atom": -0.664, "structure_is_from": "the Materials Project"}, {"formula": "Ba12N7", "space_group": "P2/m", "share_of_atoms": 0.186, "formation_energy_eV_per_atom": -0.672, "structure_is_from": "our own calculations"}, {"formula": "BaN2", "space_group": "C2/c", "share_of_atoms": 0.022, "formation_energy_eV_per_atom": -0.758, "structure_is_from": "the Materials Project"}], "energy_above_that_mixture_meV_per_atom": 50}, "structure": {"cell": {"a": 3.719, "b": 23.007, "c": 4.947}, "sites": [["Ba", "4c", 0, 0.1232, 0.25], ["Ca", "4c", 0, 0.2734, 0.25], ["In", "4c", 0, 0.4672, 0.25], ["N", "4c", 0, 0.7068, 0.25]], "relaxed_in": "r²SCAN+rVV10", "before_relaxation": {"source": "a calculated one, made by putting other elements into a structure from the Materials Project or the Crystallography Open Database and relaxing it with the learned potential PET-OMat", "space_group": "Cmcm", "cell": {"a": 3.781, "b": 23.559, "c": 4.98}, "sites": [["Ba", "4c", 0, 0.1235, 0.25], ["Ca", "4c", 0, 0.2722, 0.25], ["In", "4c", 0, 0.4679, 0.25], ["N", "4c", 0, 0.7068, 0.25]]}}, "repeats": [{"of": "relaxation and ground state", "report": ["VASP relaxed BaCaInN again in r²SCAN+rVV10, from our DFT code's structure but with its own starting spins, with VASP's own PAW files and energies of the elements. Our DFT code's values are in brackets.", "It has space group Cmcm, with a = 3.712 Å (3.719 Å), b = 23.075 Å (23.007 Å), c = 4.948 Å (4.947 Å), and no atom shifted by more than 0.007 Å within the cell.", "Formation energy: −0.760 eV per atom (−0.757).", "Volume: 26.49 Å³ per atom (26.46).", "Gap: 0.00 eV (0.00)."], "run_times": {"this_calculation": ["The learned potential PET-OMat, finite-difference Hessian to precondition DFT's relaxation, 2 runs (8 atoms): 8 to 9 s each on 4 vCPUs (AMD EPYC)."]}}], "notes_on_the_results": {"notes": ["Through its 4 N, Ca shares edges with 4 Ca, and corners with 4 Ca (Ca–N–Ca 101 to 159°). That count leaves out Ba and In.", "No lower state came from starting with parallel or opposed spins."], "on_the_method": {"known_error": "On compounds with a large volume per atom in our tests, it missed measured formation enthalpies by 0.06 eV per atom and volumes by 1.7% on average. Its competing phases and elements may have used any of our builds. Put on one zero, their energies agreed within 0.13 meV per atom in nine of ten, but about one magnetic run in fifty ended in another state."}}, "run_times": {"relaxation_and_ground_state": ["The learned potential PET-MAD, first guess at the structure, which DFT may not use (8 atoms): 10 s on 4 vCPUs (AMD EPYC).", "Our DFT code, r²SCAN+rVV10 single point, 6 runs (8 atoms): from 10 s (160 k-points, light settings) to 29 s (160 k-points, spin-polarised, light settings) on 4 vCPUs (AMD EPYC), summing to 98 s.", "Our DFT code, r²SCAN+rVV10 single point, 5 runs: from 9 s (8 atoms, 450 k-points) to 23 s (16 atoms, 144 k-points, spin-polarised, light settings) on 16 vCPUs (AMD EPYC), summing to 70 s.", "Our DFT code, r²SCAN+rVV10 relaxation (8 atoms, 200 k-points, 5 steps): 12 s on 16 vCPUs (AMD EPYC).", "Our DFT code, r²SCAN+rVV10 single point with band energies (8 atoms, 336 k-points, bands at 227 k-points): 11 s on 16 vCPUs (AMD EPYC).", "Together these used 32 vCPU-minutes."]}}